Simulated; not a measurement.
{"formula": "Ce3Tl5", "space_group": "Cmcm", "property": "electric field gradients and quadrupole couplings", "method": {"name": "r²SCAN", "program": "dft", "known_error": "In our tests on 74 crystals, none a known magnet or with a U, 83 quadrupole couplings lay typically 10% from the measured ones, but small ones can be far off, and in four salts with nearly degenerate d orbitals Fe's Mössbauer splittings were mostly 1.6 to 3 times too large."}, "notes": ["The gradients are for atoms at rest. Vzz is the tensor's principal value of largest size. A site's number counts its element's sites in the structure's order.", "Spin–orbit coupling is left out, which can move the gradients at and beside Ce and Tl. In our tests it moved some heavy elements' by next to nothing, and Bi's in Bi₂Se₃ by over half.", "We haven't compared a gradient at Tl1, Tl2 and Tl3 with measurement, so the known error doesn't cover it.", "The gradients are those of the magnetic state, whose order, uneven filling of the orbitals or slight distortion can give a site a gradient or an asymmetry that the structure's symmetry forbids. Where it makes a site's atoms differ, the largest is given.", "The remaining notes are on the crystal's structure and ground state.", "r²SCAN leaves the 4f electron of trivalent Ce at the Fermi level, which can make an insulator a metal. A partly filled 4f shell has several states in r²SCAN, and a calculation can end in one that is up to 0.1 eV per atom above the lowest.", "r²SCAN can give a metal moments that are too large, or that the real one lacks, and can choose the wrong order."], "caution": "Some of these results are doubtful; see the notes after them.", "values": {"sites": {"Ce1": {"Vzz_1e21_V_per_m2": null}, "Ce2": {"Vzz_1e21_V_per_m2": null}, "Tl1": {"Vzz_1e21_V_per_m2": -24.9, "asymmetry": 0.26, "Vzz_axis": "along c"}, "Tl2": {"Vzz_1e21_V_per_m2": 16.8, "asymmetry": 0.15, "Vzz_axis": "at 53° to its shortest bond (to Tl)"}, "Tl3": {"Vzz_1e21_V_per_m2": 23.0, "asymmetry": 0.11, "Vzz_axis": "towards a neighbouring Tl"}}}, "structure": {"cell": {"a": 10.436, "b": 8.433, "c": 10.64}, "sites": [["Ce", "4c", 0, 0.1224, 0.25], ["Ce", "8e", 0.2957, 0, 0], ["Tl", "4c", 0, 0.5055, 0.25], ["Tl", "8f", 0, 0.1973, 0.5464], ["Tl", "8g", 0.2159, 0.7864, 0.25]], "relaxed_in": "r²SCAN", "starting_structure": "a calculated one from the Open Quantum Materials Database"}, "ground_state": {"method": "r²SCAN", "program": "dft", "energy_above_hull_meV_per_atom": 0, "magnetic_order": "antiferromagnetic", "kind_of_order_is_decided_in_this_method": false}, "notes_on_the_results": {"notes": ["In 10²¹ V/m², Vzz comes out as +1.75 (asymmetry 0.32) at Ce1 and +2.16 (asymmetry 0.97) at Ce2. That isn't given as a value, since the f shell may be partly filled, and this calculation can't be relied on for which of its orbitals are filled.", "By Löwdin's projections, Tl1's p orbital along the axis of Vzz holds 0.71 electrons, and the two across it 0.58 each on average; Tl2's p orbital along the axis of Vzz holds 0.61 electrons, and the two across it 0.73 each on average; Tl3's p orbital along the axis of Vzz holds 0.59 electrons, and the two across it 0.75 each on average. These counts move charge from anions to cations, so they compare only between sites with like neighbours, and to about 0.03 electron. In our tests an imbalance of under 0.2 electron followed the gradient poorly.", "Where the asymmetry is near 1, Vzz's sign and axis say little.", "The remaining notes are on the crystal's structure and ground state.", "The magnetic order is undecided, since the lowest states are too close to rank with confidence."]}, "run_times": {"this_property": ["r²SCAN single point with electric field gradients, with its SCF unconverged (16 atoms, 384 k-points, spin-polarised): 26 min on 16 vCPUs (AMD EPYC).", "r²SCAN single point with electric field gradients, 2 runs (16 atoms, spin-polarised): 29 min (384 k-points) and 29 min (192 k-points) on 16 vCPUs (AMD EPYC).", "r²SCAN single point (16 atoms, 192 k-points, spin-polarised): 30 min on 16 vCPUs (AMD EPYC).", "Together these used 30 vCPU-hours."]}}